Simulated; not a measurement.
{"formula": "ZnO", "space_group": "P3m1", "property": "Pockels effect", "method": {"name": "r²SCAN perturbation theory for χ⁽²⁾, the Raman tensors, the Born charges and the vibrations at Γ, in a clamped cell at 0 K and at low optical frequency", "program": "The DFT code, with our own scripts for combining those by Veithen, Gonze and Ghosez's formula", "known_error": "In our tests on three crystals whose gaps in r²SCAN are under 1.5 eV, CdSe's r was 0.9 times the measured one, GaAs's 1.4 times, and CuCl's had the wrong sign."}, "notes": ["r is in Voigt's notation, with x along a and z along c. Symmetry gives the entries that aren't listed, and all change sign in the inverted crystal.", "Each largest value is over all polarisations of the light and directions of the field. The field's sense, which isn't given, is the one that makes r positive, and its parts' signs follow that.", "A field E changes the refractive index n by −n³rE/2.", "r²SCAN can make the gap of an oxide of Zn far too narrow and the electrons' response too large, as in our tests it made ZnO's d₃₃ three times what Zu et al. (arXiv:2304.14532) measured.", "The remaining notes are on the crystal's structure and ground state.", "The gap of an oxide of Zn, Cd, In or tetravalent Sn in r²SCAN is often half the real one."], "structure": {"cell": {"a": 3.229, "c": 15.686}, "sites": [["Zn", "1a", 0, 0, 0], ["Zn", "1a", 0, 0, 0.3334], ["Zn", "1a", 0, 0, 0.6665], ["Zn", "1b", "1/3", "2/3", 0.1669], ["Zn", "1b", "1/3", "2/3", 0.4999], ["Zn", "1c", "2/3", "1/3", 0.8334], ["O", "1a", 0, 0, 0.1261], ["O", "1a", 0, 0, 0.4592], ["O", "1a", 0, 0, 0.7927], ["O", "1b", "1/3", "2/3", 0.2927], ["O", "1b", "1/3", "2/3", 0.6258], ["O", "1c", "2/3", "1/3", 0.9592]], "relaxed_in": "r²SCAN", "starting_structure": "a calculated one from the Alexandria database"}, "values": {"largest_r_pm_per_V": 4.19, "largest_n3r_pm_per_V": 39.3, "largest_n3r_over_the_permittivity_along_the_field_pm_per_V": 4.14, "of_the_largest_r": {"light_polarised": "along c", "field": "along c", "electrons_part_pm_per_V": 4.82, "ions_part_pm_per_V": -0.63, "clamped_permittivity_along_the_field": 9.51, "vibrations_that_give_most": [{"frequency_cm-1": 381, "part_pm_per_V": -0.63, "kinetic_energy": "80% on O and 20% on Zn"}]}, "r_pm_per_V": {"r33": 4.19, "r13": -2.15, "r51": -1.9, "r22": -0.01}, "electrons_parts_pm_per_V": {"r33": 4.82, "r13": -2.08, "r51": -2.06, "r22": 0.0}, "ions_parts_pm_per_V": {"r33": -0.63, "r13": -0.07, "r51": 0.16, "r22": 0.0}, "refractive_indices_for_light_polarised": {"across c": 2.099, "along c": 2.109}}, "measured": ["Measured on ZnO (wurtzite, P63mc): refractive index 2.02 (single crystal, at 589 nm, in the basal plane, 298 K).", "Measured on ZnO (P63mc): refractive index 2.029 (along c, 298 K).", "Measured on ZnO (zincite, P63mc): refractive index 2.013 (at 589 nm, in the basal plane, natural mineral, contains Mn).", "Measured on ZnO (zincite, P63mc): refractive index 2 (at 656.3 nm, along c)."], "ground_state": {"method": "r²SCAN", "program": "dft", "energy_above_hull_meV_per_atom": 0, "magnetic_order": "none"}, "notes_on_the_results": {"notes": ["The electrons' response keeps r²SCAN's own gap, which is about 1.2 eV on its k-mesh, though a mesh can miss the band edges. The cell is clamped, as above its acoustic resonances, so the part that a piezoelectric strain adds is left out.", "The product n³r is largest for about the same light and field as r.", "The ratio of n³r to the clamped permittivity along the field is largest for about the same light and field as r."]}, "run_times": {"this_property": ["r²SCAN DFPT Raman tensors and χ⁽²⁾ with their ground state (12 atoms, 98 k-points, 1,156-point k-mesh for the density and further k-points of its own for the field's response): 12 min on 16 vCPUs (Intel Xeon).", "r²SCAN DFPT Γ-point phonons, permittivity and Born charges with their ground state (12 atoms, 200 k-points, 675-point k-mesh for the density and further k-points of its own for the field's response): 2.8 min on 16 vCPUs (Intel Xeon).", "Together these used 4.0 vCPU-hours."]}}